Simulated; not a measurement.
{"formula": "RuPO4", "space_group": "Cmcm", "property": "magnetic ordering temperature, exchange couplings and magnons", "method": {"name": "r²SCAN fit to collinear orders' energies, with a classical Monte Carlo", "program": "The DFT code and UppASD 6.0.2", "known_error": "On insulators in our tests, it came within a quarter of the measured ordering temperature for 8 of 17, and was mostly too high."}, "notes": ["These values belong to the calculated collinear order, which may well not be the real one, and another order would have others.", "The couplings are from the energies of collinear orders, with the relaxed crystal held. 15 runs were made, in cells of up to 24 atoms. The k-meshes have 72 to 144 points.", "The magnons are from linear spin-wave theory without anisotropy.", "The Curie–Weiss temperature is much rougher than an ordering temperature, and can have the wrong sign where couplings compete.", "A coupling's neighbours are the number of such pairs that an atom of its first site has, on average.", "With the same couplings, quantum spins S would have mean-field and Curie–Weiss temperatures (S + 1)/S times as large as these classical ones.", "The remaining notes are on the crystal's structure and ground state.", "r²SCAN can choose the wrong magnetic order, or give one to a crystal that really has none."], "caution": "The crystal's structure or ground state is in some doubt; see the notes after the results.", "values": {"neel_temperature_K": 17, "mean_field_temperature_K": 33, "curie_weiss_temperature_K": -14, "model_keeps_the_order": true, "magnon_bandwidth_meV": 22, "fastest_magnon_speed_km_per_s": 5.9, "slowest_magnon_speed_km_per_s": 2.2, "mean_spins_with_what_they_induce_μB": {"Ru": 1.0}, "chief_couplings": [{"pair": "Ru–Ru", "distance_Å": 3.21, "neighbours": 2, "spins": "opposed", "J_meV": -3.31}, {"pair": "Ru–Ru", "distance_Å": 4.71, "neighbours": 4, "spins": "parallel", "J_meV": 0.64}, {"pair": "Ru–Ru", "distance_Å": 5.21, "neighbours": 2, "spins": "parallel", "J_meV": -0.1}, {"pair": "Ru–Ru", "distance_Å": 5.7, "neighbours": 8, "spins": "opposed", "J_meV": 0.06}]}, "structure": {"cell": {"a": 5.21, "b": 7.843, "c": 6.415}, "sites": [["Ru", "4a", 0, 0, 0], ["P", "4c", 0, 0.3515, 0.25], ["O", "8f", 0, 0.2519, 0.0478], ["O", "8g", 0.2462, 0.4685, 0.25]], "relaxed_in": "r²SCAN", "starting_structure": "a calculated one from the Alexandria database"}, "ground_state": {"method": "r²SCAN", "program": "dft", "energy_above_hull_meV_per_atom": 35, "magnetic_order": "antiferromagnetic"}, "notes_on_the_results": {"notes": ["They are fitted to E = −Σ J e·e over pairs of unit vectors, so a positive J favours parallel spins. There are 6 couplings, out to 6.4 Å, which take in those of longer bonds. Of the couplings, 2 are too small to tell from none, and taken as none. The fit misses the energies by 0.09 meV per spin, where those energies span 9.2 meV per spin.", "All of one atom's couplings add up to: Ru +8.47 meV. In such a sum each counts as positive where it favours this order. In the model, parallel spins lie 6.1 meV per spin above this order, with the structure held.", "In the model this order is stable against every small turn, so no spiral, canting or other order lies lower.", "The remaining notes are on the crystal's structure and ground state.", "Without a U, the gap in r²SCAN of a compound with moments on an open d shell can be several times too narrow.", "The ground state leaves out spin–orbit coupling, which is strong on Ru, and can change or remove the moments, and with them the order and any gap."]}, "run_times": {"this_property": ["r²SCAN single point, 2 runs (12 atoms, 144 k-points, spin-polarised): 15 to 19 s each on 4 vCPUs (AMD EPYC).", "r²SCAN single point, 13 runs (24 atoms, 72 k-points, spin-polarised): 8 to 19 s each on 16 vCPUs (AMD EPYC), summing to 2.3 min.", "UppASD, classical Heisenberg Monte Carlo temperature scan with the model's ground state and spin waves (2 spins and 16 couplings per cell, supercells of some thousands of spins): 20 s on 16 vCPUs (AMD EPYC).", "Together these used 44 vCPU-minutes."]}}